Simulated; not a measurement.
{"material": "amorphous Ta₀.₇Ti₀.₃O₂.₃₅ on GaN", "family": "amorphous insulators on GaN and silicon carbide", "design": {"channel": "GaN", "host": "Ta", "guest": "Ti", "share": 0.3, "nitrogen": 0}, "what": "one periodic stack of amorphous Ta₀.₇Ti₀.₃O₂.₃₅ and GaN(0001), with two interfaces", "formula": "Ga120Ta22Ti9H18N120O82", "method": "Quenched from the melt with the learned potential PET-MAD, and partly relaxed in r²SCAN with the channel's inner planes held. The barriers use this stack's line-up, HSE06 edges for the channel, and dielectric-dependent PBE0 edges for the vibrating glass. The channel is two mirrored halves, whose backs are capped with hydrogen and face each other across a gap.", "check_against_measurements": {"summary": "Barriers for holes were compared with 18 photoemission values from three groups, mostly of simple oxides on GaN. A change of insulator within one group's values was 0.63 eV off, against 1.03 eV for predicting no change, but among the metal oxides alone it was hardly better than predicting no change. Barriers for electrons failed the same check (1.6 eV off, no better than no change), and oxynitrides, the interface's own dipole and the other properties are unchecked.", "properties": {"barrier for holes": {"bar": "missed, with an error in a change of 0.63 eV, where 0.5 was allowed and predicting no change gives 1.03", "least_change_taken_as_resolved": "0.65 eV"}}, "failed": {"barrier for electrons": "an error in a change of 1.63 eV, against a bar of 0.50 and 1.60 for predicting no change"}}, "known_limit": "Against 12 measured cases on GaN and SiC, ten of this method's conduction edges were within about 0.8 eV, as often high as low. MgO's was about 3 eV too low, and that of an oxide of Al and Ti 1.5 eV too high. So a change in the barrier for electrons between insulators was no better than predicting none.", "caveats": ["By our own rule, a cell is partly crystallised if its cations' strongest Bragg peak is over half a perfect crystal's. Glassy ones have 0.15 to 0.4 of it, and some lie between.", "The hybrid's gaps of these glasses can miss those of real films by about 2 eV either way. Silica's is 9.9 eV against a measured 8.9 (Afanas'ev and Stesmans, 2000), and MgO's barriers on GaN are 2.3 eV for holes and 0.1 for electrons, against a measured 1.2 and 2.8 (Supardan and colleagues, 2019)."], "against_photoemission": "This very pair wasn't compared. In the check's Ta₂O₅ on GaN, the insulator's conduction edge over the channel's valence edge is 0.78 eV above one group's measured value, and the barrier for holes is 0.44 eV above one group's measured value. This design may miss by another amount.", "quench_ps": 13.8, "partly_crystallised": false, "strongest_bragg_peak_of_the_cations": 0.248, "barriers_ev": {"electrons": 1.158, "holes": 0.889}, "r2scan_gap_at_one_k_point_ev": 2.135, "largest_force_left_ev_angstrom": 0.137, "structure_from_learned_potential": {"lattice_angstrom": [[9.567, 5.524, 0.0], [-9.567, 5.524, 0.0], [0.0, 0.0, 46.065]], "sites_fractional": [["Ga", 0.9985, 0.4921, 0.6067], ["Ga", 0.166, 0.8316, 0.6091], ["Ga", 0.001, 0.9983, 0.6084], ["Ga", 0.1646, 0.3285, 0.6093], ["Ga", 0.3277, 0.6585, 0.6084], ["Ga", 0.3334, 0.1655, 0.6101], ["Ga", 0.5002, 0.4965, 0.6116], ["Ga", 0.6651, 0.8271, 0.6088], ["Ga", 0.498, 0.9969, 0.6099], ["Ga", 0.6642, 0.3311, 0.6077], ["Ga", 0.8386, 0.6618, 0.6105], ["Ga", 0.8313, 0.1613, 0.6083], ["N", 0.1644, 0.6633, 0.5951], ["N", 0.3328, 0.9991, 0.5955], ["N", 0.1681, 0.1651, 0.5951], ["N", 0.3331, 0.4944, 0.5954], ["N", 0.496, 0.8283, 0.5958], ["N", 0.4988, 0.3319, 0.5951], ["N", 0.6697, 0.6604, 0.5962], ["N", 0.8308, 0.9937, 0.5949], ["N", 0.6655, 0.1638, 0.5956], ["N", 0.8328, 0.4947, 0.5941], ["N", 0.9994, 0.8313, 0.5954], ["N", 0.9985, 0.3255, 0.5938], ["Ga", 0.1667, 0.6666, 0.5526], ["Ga", 0.3335, 0.0005, 0.5532], ["Ga", 0.1674, 0.1669, 0.5529], ["Ga", 0.3337, 0.4988, 0.5531], ["Ga", 0.4995, 0.8329, 0.5531], ["Ga", 0.4994, 0.3336, 0.553], ["Ga", 0.6671, 0.665, 0.5536], ["Ga", 0.833, 0.9989, 0.5527], ["Ga", 0.6666, 0.1663, 0.5529], ["Ga", 0.833, 0.4997, 0.5524], ["Ga", 0.9995, 0.8328, 0.553], ["Ga", 0.0001, 0.332, 0.5522], ["N", 0.0, 0.5, 0.5388], ["N", 0.1667, 0.8333, 0.5388], ["N", 0.0, 0.0, 0.5388], ["N", 0.1667, 0.3333, 0.5388], ["N", 0.3333, 0.6667, 0.5388], ["N", 0.3333, 0.1667, 0.5388], ["N", 0.5, 0.5, 0.5388], ["N", 0.6667, 0.8333, 0.5388], ["N", 0.5, 0.0, 0.5388], ["N", 0.6667, 0.3333, 0.5388], ["N", 0.8333, 0.6667, 0.5388], ["N", 0.8333, 0.1667, 0.5388], ["Ga", 0.0, 0.5, 0.4963], ["Ga", 0.1667, 0.8333, 0.4963], ["Ga", 0.0, 0.0, 0.4963], ["Ga", 0.1667, 0.3333, 0.4963], ["Ga", 0.3333, 0.6667, 0.4963], ["Ga", 0.3333, 0.1667, 0.4963], ["Ga", 0.5, 0.5, 0.4963], ["Ga", 0.6667, 0.8333, 0.4963], ["Ga", 0.5, 0.0, 0.4963], ["Ga", 0.6667, 0.3333, 0.4963], ["Ga", 0.8333, 0.6667, 0.4963], ["Ga", 0.8333, 0.1667, 0.4963], ["N", 0.1667, 0.6667, 0.4824], ["N", 0.3333, 1.0, 0.4824], ["N", 0.1667, 0.1667, 0.4824], ["N", 0.3333, 0.5, 0.4824], ["N", 0.5, 0.8333, 0.4824], ["N", 0.5, 0.3333, 0.4824], ["N", 0.6667, 0.6667, 0.4824], ["N", 0.8333, 1.0, 0.4824], ["N", 0.6667, 0.1667, 0.4824], ["N", 0.8333, 0.5, 0.4824], ["N", 0.0, 0.8333, 0.4824], ["N", 1.0, 0.3333, 0.4824], ["Ga", 0.1667, 0.6667, 0.4399], ["Ga", 0.3333, 1.0, 0.4399], ["Ga", 0.1667, 0.1667, 0.4399], ["Ga", 0.3333, 0.5, 0.4399], ["Ga", 0.5, 0.8333, 0.4399], ["Ga", 0.5, 0.3333, 0.4399], ["Ga", 0.6667, 0.6667, 0.4399], ["Ga", 0.8333, 1.0, 0.4399], ["Ga", 0.6667, 0.1667, 0.4399], ["Ga", 0.8333, 0.5, 0.4399], ["Ga", 0.0, 0.8333, 0.4399], ["Ga", 1.0, 0.3333, 0.4399], ["N", 0.0, 0.5, 0.426], ["N", 0.1667, 0.8333, 0.426], ["N", 0.0, 0.0, 0.426], ["N", 0.1667, 0.3333, 0.426], ["N", 0.3333, 0.6667, 0.426], ["N", 0.3333, 0.1667, 0.426], ["N", 0.5, 0.5, 0.426], ["N", 0.6667, 0.8333, 0.426], ["N", 0.5, 0.0, 0.426], ["N", 0.6667, 0.3333, 0.426], ["N", 0.8333, 0.6667, 0.426], ["N", 0.8333, 0.1667, 0.426], ["Ga", 0.0, 0.5, 0.3836], ["Ga", 0.1667, 0.8333, 0.3836], ["Ga", 0.0, 0.0, 0.3836], ["Ga", 0.1667, 0.3333, 0.3836], ["Ga", 0.3333, 0.6667, 0.3836], ["Ga", 0.3333, 0.1667, 0.3836], ["Ga", 0.5, 0.5, 0.3836], ["Ga", 0.6667, 0.8333, 0.3836], ["Ga", 0.5, 0.0, 0.3836], ["Ga", 0.6667, 0.3333, 0.3836], ["Ga", 0.8333, 0.6667, 0.3836], ["Ga", 0.8333, 0.1667, 0.3836], ["N", 0.1667, 0.6667, 0.3697], ["N", 0.3333, 1.0, 0.3697], ["N", 0.1667, 0.1667, 0.3697], ["N", 0.3333, 0.5, 0.3697], ["N", 0.5, 0.8333, 0.3697], ["N", 0.5, 0.3333, 0.3697], ["N", 0.6667, 0.6667, 0.3697], ["N", 0.8333, 1.0, 0.3697], ["N", 0.6667, 0.1667, 0.3697], ["N", 0.8333, 0.5, 0.3697], ["N", 0.0, 0.8333, 0.3697], ["N", 1.0, 0.3333, 0.3697], ["H", 0.3333, 1.0, 0.3475], ["H", 0.1667, 0.1667, 0.3475], ["H", 0.3333, 0.5, 0.3475], ["H", 0.5, 0.8333, 0.3475], ["H", 0.6667, 0.6667, 0.3475], ["H", 0.6667, 0.1667, 0.3475], ["H", 0.8333, 0.5, 0.3475], ["H", 0.0, 0.8333, 0.3475], ["H", 1.0, 0.3333, 0.3475], ["Ga", 0.9983, 0.5018, 0.0006], ["Ga", 0.1633, 0.8385, 0.9997], ["Ga", 0.998, 0.0015, 0.0008], ["Ga", 0.1637, 0.3339, 0.9999], ["Ga", 0.3346, 0.6665, 0.9992], ["Ga", 0.3307, 0.1679, 0.0022], ["Ga", 0.4938, 0.4993, 0.0023], ["Ga", 0.6659, 0.8395, 0.0003], ["Ga", 0.4936, 0.9984, 0.0005], ["Ga", 0.6657, 0.3375, 0.0001], ["Ga", 0.8314, 0.6688, 0.0014], ["Ga", 0.8287, 0.1657, 0.0007], ["N", 0.1675, 0.671, 0.012], ["N", 0.3295, 0.0012, 0.0149], ["N", 0.1648, 0.1692, 0.0139], ["N", 0.3271, 0.4986, 0.0149], ["N", 0.4974, 0.8342, 0.014], ["N", 0.4987, 0.3343, 0.015], ["N", 0.6624, 0.6692, 0.0133], ["N", 0.8322, 0.0026, 0.0147], ["N", 0.6617, 0.1674, 0.0129], ["N", 0.8321, 0.5016, 0.0141], ["N", 0.9982, 0.8348, 0.0152], ["N", 0.9969, 0.3334, 0.0143], ["Ga", 0.1674, 0.6677, 0.0556], ["Ga", 0.3327, 0.9998, 0.0568], ["Ga", 0.1663, 0.1672, 0.0565], ["Ga", 0.3319, 0.4996, 0.0567], ["Ga", 0.4996, 0.8331, 0.0563], ["Ga", 0.5001, 0.3333, 0.0569], ["Ga", 0.6664, 0.6675, 0.0563], ["Ga", 0.8334, 0.0004, 0.0566], ["Ga", 0.666, 0.1668, 0.056], ["Ga", 0.8333, 0.5001, 0.0565], ["Ga", 0.0005, 0.8338, 0.0568], ["Ga", 0.9999, 0.3332, 0.0564], ["N", 0.0, 0.5, 0.0703], ["N", 0.1667, 0.8333, 0.0703], ["N", 0.0, 0.0, 0.0703], ["N", 0.1667, 0.3333, 0.0703], ["N", 0.3333, 0.6667, 0.0703], ["N", 0.3333, 0.1667, 0.0703], ["N", 0.5, 0.5, 0.0703], ["N", 0.6667, 0.8333, 0.0703], ["N", 0.5, 0.0, 0.0703], ["N", 0.6667, 0.3333, 0.0703], ["N", 0.8333, 0.6667, 0.0703], ["N", 0.8333, 0.1667, 0.0703], ["Ga", 0.0, 0.5, 0.1128], ["Ga", 0.1667, 0.8333, 0.1128], ["Ga", 0.0, 0.0, 0.1128], ["Ga", 0.1667, 0.3333, 0.1128], ["Ga", 0.3333, 0.6667, 0.1128], ["Ga", 0.3333, 0.1667, 0.1128], ["Ga", 0.5, 0.5, 0.1128], ["Ga", 0.6667, 0.8333, 0.1128], ["Ga", 0.5, 0.0, 0.1128], ["Ga", 0.6667, 0.3333, 0.1128], ["Ga", 0.8333, 0.6667, 0.1128], ["Ga", 0.8333, 0.1667, 0.1128], ["N", 0.1667, 0.6667, 0.1267], ["N", 0.3333, 1.0, 0.1267], ["N", 0.1667, 0.1667, 0.1267], ["N", 0.3333, 0.5, 0.1267], ["N", 0.5, 0.8333, 0.1267], ["N", 0.5, 0.3333, 0.1267], ["N", 0.6667, 0.6667, 0.1267], ["N", 0.8333, 1.0, 0.1267], ["N", 0.6667, 0.1667, 0.1267], ["N", 0.8333, 0.5, 0.1267], ["N", 0.0, 0.8333, 0.1267], ["N", 1.0, 0.3333, 0.1267], ["Ga", 0.1667, 0.6667, 0.1691], ["Ga", 0.3333, 1.0, 0.1691], ["Ga", 0.1667, 0.1667, 0.1691], ["Ga", 0.3333, 0.5, 0.1691], ["Ga", 0.5, 0.8333, 0.1691], ["Ga", 0.5, 0.3333, 0.1691], ["Ga", 0.6667, 0.6667, 0.1691], ["Ga", 0.8333, 1.0, 0.1691], ["Ga", 0.6667, 0.1667, 0.1691], ["Ga", 0.8333, 0.5, 0.1691], ["Ga", 0.0, 0.8333, 0.1691], ["Ga", 1.0, 0.3333, 0.1691], ["N", 0.0, 0.5, 0.183], ["N", 0.1667, 0.8333, 0.183], ["N", 0.0, 0.0, 0.183], ["N", 0.1667, 0.3333, 0.183], ["N", 0.3333, 0.6667, 0.183], ["N", 0.3333, 0.1667, 0.183], ["N", 0.5, 0.5, 0.183], ["N", 0.6667, 0.8333, 0.183], ["N", 0.5, 0.0, 0.183], ["N", 0.6667, 0.3333, 0.183], ["N", 0.8333, 0.6667, 0.183], ["N", 0.8333, 0.1667, 0.183], ["Ga", 0.0, 0.5, 0.2255], ["Ga", 0.1667, 0.8333, 0.2255], ["Ga", 0.0, 0.0, 0.2255], ["Ga", 0.1667, 0.3333, 0.2255], ["Ga", 0.3333, 0.6667, 0.2255], ["Ga", 0.3333, 0.1667, 0.2255], ["Ga", 0.5, 0.5, 0.2255], ["Ga", 0.6667, 0.8333, 0.2255], ["Ga", 0.5, 0.0, 0.2255], ["Ga", 0.6667, 0.3333, 0.2255], ["Ga", 0.8333, 0.6667, 0.2255], ["Ga", 0.8333, 0.1667, 0.2255], ["N", 0.1667, 0.6667, 0.2394], ["N", 0.3333, 1.0, 0.2394], ["N", 0.1667, 0.1667, 0.2394], ["N", 0.3333, 0.5, 0.2394], ["N", 0.5, 0.8333, 0.2394], ["N", 0.5, 0.3333, 0.2394], ["N", 0.6667, 0.6667, 0.2394], ["N", 0.8333, 1.0, 0.2394], ["N", 0.6667, 0.1667, 0.2394], ["N", 0.8333, 0.5, 0.2394], ["N", 0.0, 0.8333, 0.2394], ["N", 1.0, 0.3333, 0.2394], ["H", 0.3333, 1.0, 0.2616], ["H", 0.1667, 0.1667, 0.2616], ["H", 0.3333, 0.5, 0.2616], ["H", 0.5, 0.8333, 0.2616], ["H", 0.6667, 0.6667, 0.2616], ["H", 0.6667, 0.1667, 0.2616], ["H", 0.8333, 0.5, 0.2616], ["H", 0.0, 0.8333, 0.2616], ["H", 1.0, 0.3333, 0.2616], ["O", 0.2571, 0.859, 0.8462], ["O", 0.5481, 0.0274, 0.8423], ["O", 0.6664, 0.3599, 0.6486], ["O", 0.8281, 0.3126, 0.6921], ["Ti", 0.3308, 0.9989, 0.94], ["O", 0.8811, 0.6361, 0.6483], ["O", 0.1957, 0.7459, 0.7889], ["O", 0.2544, 0.4088, 0.7488], ["Ta", 0.4948, 0.3244, 0.9394], ["Ti", 0.1195, 0.7876, 0.6843], ["Ti", 0.1274, 0.4965, 0.8807], ["O", 0.8959, 0.9226, 0.808], ["O", 0.2847, 0.9027, 0.7024], ["Ta", 0.0092, 0.2806, 0.8229], ["Ta", 0.0661, 0.2588, 0.7448], ["O", 0.6294, 0.0039, 0.7856], ["O", 0.4933, 0.497, 0.6521], ["O", 0.0143, 0.7266, 0.913], ["O", 0.0649, 0.3004, 0.7007], ["O", 0.5765, 0.6433, 0.7054], ["O", 0.1313, 0.3194, 0.6497], ["O", 0.4491, 0.9781, 0.9613], ["O", 0.269, 0.5281, 0.9054], ["O", 0.5942, 0.9934, 0.9056], ["Ta", 0.6153, 0.4881, 0.8037], ["O", 0.7731, 0.8666, 0.8598], ["O", 0.0992, 0.6375, 0.8727], ["O", 0.8739, 0.074, 0.9065], ["O", 0.3436, 0.1728, 0.9609], ["O", 0.1419, 0.3304, 0.959], ["O", 0.9864, 0.3636, 0.9026], ["O", 0.4805, 0.6872, 0.7546], ["Ta", 0.1516, 0.4775, 0.6751], ["O", 0.611, 0.0388, 0.7183], ["O", 0.0921, 0.989, 0.9026], ["O", 0.5946, 0.29, 0.8101], ["O", 0.6536, 0.368, 0.9604], ["O", 0.8499, 0.6934, 0.9623], ["O", 0.3113, 0.5332, 0.6986], ["Ta", 0.9657, 0.1321, 0.6706], ["O", 0.6774, 0.8923, 0.9615], ["O", 0.9873, 0.4524, 0.6462], ["Ta", 0.9658, 0.839, 0.9381], ["Ta", 0.9977, 0.6001, 0.788], ["O", 0.8169, 0.2095, 0.8237], ["O", 0.1621, 0.8795, 0.9596], ["O", 0.2965, 0.9137, 0.9035], ["O", 0.6555, 0.6941, 0.8019], ["O", 0.9743, 0.7377, 0.812], ["O", 0.8311, 0.1822, 0.9603], ["O", 0.4655, 0.8097, 0.6878], ["Ti", 0.0463, 0.9192, 0.7968], ["O", 0.0113, 0.1445, 0.8513], ["O", 0.9945, 0.4796, 0.9607], ["Ta", 0.417, 0.567, 0.9303], ["O", 0.4627, 0.4661, 0.9628], ["O", 0.5018, 0.0095, 0.649], ["O", 0.5535, 0.4802, 0.7618], ["Ta", 0.9112, 0.8858, 0.7298], ["O", 0.2002, 0.0764, 0.8122], ["Ta", 0.4389, 0.5038, 0.7322], ["Ti", 0.6379, 0.1328, 0.81], ["O", 0.823, 0.8352, 0.9138], ["O", 0.6358, 0.791, 0.6476], ["O", 0.1726, 0.8345, 0.6484], ["O", 0.4167, 0.046, 0.7986], ["O", 0.0675, 0.244, 0.7887], ["O", 0.7676, 0.9014, 0.7543], ["Ti", 0.7739, 0.5194, 0.7419], ["O", 0.1444, 0.4229, 0.8474], ["O", 0.8308, 0.1345, 0.6482], ["O", 0.4545, 0.7738, 0.8104], ["O", 0.0399, 0.8857, 0.7595], ["O", 0.8742, 0.9976, 0.6993], ["O", 0.999, 0.8374, 0.6999], ["Ta", 0.612, 0.8156, 0.7786], ["O", 0.683, 0.3224, 0.7456], ["O", 0.7089, 0.5721, 0.8389], ["O", 0.5556, 0.7274, 0.9134], ["O", 0.4265, 0.364, 0.7074], ["Ta", 0.4715, 0.987, 0.6889], ["O", 0.302, 0.6095, 0.6484], ["Ti", 0.7376, 0.222, 0.7248], ["O", 0.9888, 0.8504, 0.859], ["Ta", 0.5416, 0.1057, 0.8812], ["O", 0.008, 0.4552, 0.8047], ["O", 0.6963, 0.2617, 0.8794], ["O", 0.4712, 0.4354, 0.9115], ["Ta", 0.8395, 0.4695, 0.6693], ["O", 0.4215, 0.3721, 0.8169], ["Ta", 0.9859, 0.3279, 0.9425], ["Ti", 0.4862, 0.3099, 0.6737], ["O", 0.9925, 0.9913, 0.9615], ["O", 0.9636, 0.5696, 0.7482], ["Ta", 0.495, 0.6684, 0.6723], ["O", 0.019, 0.0298, 0.648], ["O", 0.5201, 0.1872, 0.6929], ["O", 0.7895, 0.5206, 0.7868], ["O", 0.3675, 0.6455, 0.9608], ["Ta", 0.3492, 0.8593, 0.8128], ["Ta", 0.3891, 0.1877, 0.8218], ["Ta", 0.1263, 0.8209, 0.8809], ["O", 0.8878, 0.2397, 0.7469], ["Ta", 0.6978, 0.9172, 0.9224], ["O", 0.7963, 0.6954, 0.7402], ["Ta", 0.9471, 0.9969, 0.8788], ["Ti", 0.8133, 0.7662, 0.8335], ["O", 0.0594, 0.0957, 0.7385], ["O", 0.406, 0.1563, 0.8599], ["O", 0.0764, 0.5954, 0.6897], ["O", 0.4713, 0.1686, 0.9165], ["O", 0.3541, 0.1984, 0.6496], ["O", 0.7631, 0.5105, 0.7013]]}, "structure_after_r2scan": {"lattice_angstrom": [[9.567, 5.524, 0.0], [-9.567, 5.524, 0.0], [0.0, 0.0, 46.065]], "sites_fractional": [["Ga", 0.0009, 0.4944, 0.6068], ["Ga", 0.168, 0.833, 0.6094], ["Ga", 0.0029, 0.0007, 0.6084], ["Ga", 0.1665, 0.3309, 0.609], ["Ga", 0.3306, 0.6611, 0.6083], ["Ga", 0.3345, 0.1671, 0.6095], ["Ga", 0.5018, 0.4983, 0.6109], ["Ga", 0.6675, 0.829, 0.6081], ["Ga", 0.5002, 0.9989, 0.6097], ["Ga", 0.6664, 0.3334, 0.6078], ["Ga", 0.8398, 0.6641, 0.6099], ["Ga", 0.8331, 0.1626, 0.6082], ["N", 0.1667, 0.6653, 0.5951], ["N", 0.3344, 0.0004, 0.5955], ["N", 0.1695, 0.1673, 0.5949], ["N", 0.3345, 0.4963, 0.5952], ["N", 0.4982, 0.8303, 0.5956], ["N", 0.501, 0.3335, 0.595], ["N", 0.671, 0.662, 0.5957], ["N", 0.8331, 0.9959, 0.5948], ["N", 0.6677, 0.1661, 0.5956], ["N", 0.835, 0.4964, 0.5941], ["N", 0.0021, 0.8338, 0.5956], ["N", 1.0, 0.3274, 0.5939], ["Ga", 0.167, 0.667, 0.5527], ["Ga", 0.3335, 0.0005, 0.5532], ["Ga", 0.1675, 0.1673, 0.5528], ["Ga", 0.3337, 0.499, 0.553], ["Ga", 0.4996, 0.8332, 0.5531], ["Ga", 0.4999, 0.3338, 0.5529], ["Ga", 0.6672, 0.6652, 0.5533], ["Ga", 0.8334, 0.9994, 0.5526], ["Ga", 0.6668, 0.1668, 0.553], ["Ga", 0.8333, 0.4997, 0.5524], ["Ga", 0.0, 0.8333, 0.5531], ["Ga", 0.0002, 0.3323, 0.5523], ["N", 0.0, 0.5, 0.5388], ["N", 0.1667, 0.8333, 0.5388], ["N", 0.0, 0.0, 0.5388], ["N", 0.1667, 0.3333, 0.5388], ["N", 0.3333, 0.6667, 0.5388], ["N", 0.3333, 0.1667, 0.5388], ["N", 0.5, 0.5, 0.5388], ["N", 0.6667, 0.8333, 0.5388], ["N", 0.5, 0.0, 0.5388], ["N", 0.6667, 0.3333, 0.5388], ["N", 0.8333, 0.6667, 0.5388], ["N", 0.8333, 0.1667, 0.5388], ["Ga", 0.0, 0.5, 0.4963], ["Ga", 0.1667, 0.8333, 0.4963], ["Ga", 0.0, 0.0, 0.4963], ["Ga", 0.1667, 0.3333, 0.4963], ["Ga", 0.3333, 0.6667, 0.4963], ["Ga", 0.3333, 0.1667, 0.4963], ["Ga", 0.5, 0.5, 0.4963], ["Ga", 0.6667, 0.8333, 0.4963], ["Ga", 0.5, 0.0, 0.4963], ["Ga", 0.6667, 0.3333, 0.4963], ["Ga", 0.8333, 0.6667, 0.4963], ["Ga", 0.8333, 0.1667, 0.4963], ["N", 0.1667, 0.6667, 0.4824], ["N", 0.3333, 1.0, 0.4824], ["N", 0.1667, 0.1667, 0.4824], ["N", 0.3333, 0.5, 0.4824], ["N", 0.5, 0.8333, 0.4824], ["N", 0.5, 0.3333, 0.4824], ["N", 0.6667, 0.6667, 0.4824], ["N", 0.8333, 1.0, 0.4824], ["N", 0.6667, 0.1667, 0.4824], ["N", 0.8333, 0.5, 0.4824], ["N", 0.0, 0.8333, 0.4824], ["N", 1.0, 0.3333, 0.4824], ["Ga", 0.1667, 0.6667, 0.4399], ["Ga", 0.3333, 1.0, 0.4399], ["Ga", 0.1667, 0.1667, 0.4399], ["Ga", 0.3333, 0.5, 0.4399], ["Ga", 0.5, 0.8333, 0.4399], ["Ga", 0.5, 0.3333, 0.4399], ["Ga", 0.6667, 0.6667, 0.4399], ["Ga", 0.8333, 1.0, 0.4399], ["Ga", 0.6667, 0.1667, 0.4399], ["Ga", 0.8333, 0.5, 0.4399], ["Ga", 0.0, 0.8333, 0.4399], ["Ga", 1.0, 0.3333, 0.4399], ["N", 0.0, 0.5, 0.426], ["N", 0.1667, 0.8333, 0.426], ["N", 0.0, 0.0, 0.426], ["N", 0.1667, 0.3333, 0.426], ["N", 0.3333, 0.6667, 0.426], ["N", 0.3333, 0.1667, 0.426], ["N", 0.5, 0.5, 0.426], ["N", 0.6667, 0.8333, 0.426], ["N", 0.5, 0.0, 0.426], ["N", 0.6667, 0.3333, 0.426], ["N", 0.8333, 0.6667, 0.426], ["N", 0.8333, 0.1667, 0.426], ["Ga", 0.0, 0.5, 0.3836], ["Ga", 0.1667, 0.8333, 0.3836], ["Ga", 0.0, 0.0, 0.3836], ["Ga", 0.1667, 0.3333, 0.3836], ["Ga", 0.3333, 0.6667, 0.3836], ["Ga", 0.3333, 0.1667, 0.3836], ["Ga", 0.5, 0.5, 0.3836], ["Ga", 0.6667, 0.8333, 0.3836], ["Ga", 0.5, 0.0, 0.3836], ["Ga", 0.6667, 0.3333, 0.3836], ["Ga", 0.8333, 0.6667, 0.3836], ["Ga", 0.8333, 0.1667, 0.3836], ["N", 0.1667, 0.6667, 0.3697], ["N", 0.3333, 1.0, 0.3697], ["N", 0.1667, 0.1667, 0.3697], ["N", 0.3333, 0.5, 0.3697], ["N", 0.5, 0.8333, 0.3697], ["N", 0.5, 0.3333, 0.3697], ["N", 0.6667, 0.6667, 0.3697], ["N", 0.8333, 1.0, 0.3697], ["N", 0.6667, 0.1667, 0.3697], ["N", 0.8333, 0.5, 0.3697], ["N", 0.0, 0.8333, 0.3697], ["N", 1.0, 0.3333, 0.3697], ["H", 0.3333, 1.0, 0.3475], ["H", 0.1667, 0.1667, 0.3475], ["H", 0.3333, 0.5, 0.3475], ["H", 0.5, 0.8333, 0.3475], ["H", 0.6667, 0.6667, 0.3475], ["H", 0.6667, 0.1667, 0.3475], ["H", 0.8333, 0.5, 0.3475], ["H", 0.0, 0.8333, 0.3475], ["H", 1.0, 0.3333, 0.3475], ["Ga", 1.0, 0.5033, 0.0005], ["Ga", 0.1647, 0.839, 0.9998], ["Ga", 0.9993, 0.0016, 0.0003], ["Ga", 0.1667, 0.3357, 0.9997], ["Ga", 0.3365, 0.6674, 0.9994], ["Ga", 0.332, 0.1683, 0.0021], ["Ga", 0.496, 0.5005, 0.002], ["Ga", 0.6674, 0.8407, 0.9996], ["Ga", 0.4956, 0.9991, 0.0003], ["Ga", 0.6664, 0.3386, 0.9994], ["Ga", 0.8329, 0.6694, 0.0013], ["Ga", 0.8313, 0.1677, 0.0005], ["N", 0.1693, 0.6719, 0.0122], ["N", 0.3314, 0.0019, 0.0148], ["N", 0.166, 0.1697, 0.0137], ["N", 0.3296, 0.4997, 0.0149], ["N", 0.4998, 0.8355, 0.014], ["N", 0.4998, 0.3348, 0.0149], ["N", 0.6644, 0.6707, 0.0131], ["N", 0.8338, 0.0036, 0.0143], ["N", 0.6637, 0.1688, 0.0127], ["N", 0.833, 0.5018, 0.0139], ["N", 0.9997, 0.8356, 0.0151], ["N", 0.9997, 0.3353, 0.0142], ["Ga", 0.1675, 0.6678, 0.0556], ["Ga", 0.3329, 0.9999, 0.0567], ["Ga", 0.1663, 0.1673, 0.0563], ["Ga", 0.3322, 0.4996, 0.0567], ["Ga", 0.5, 0.8335, 0.0562], ["Ga", 0.5003, 0.3334, 0.0568], ["Ga", 0.6665, 0.6678, 0.0561], ["Ga", 0.8336, 0.0005, 0.0564], ["Ga", 0.6661, 0.167, 0.0558], ["Ga", 0.8333, 0.5, 0.0564], ["Ga", 0.0005, 0.8339, 0.0567], ["Ga", 0.0003, 0.3334, 0.0563], ["N", 0.0, 0.5, 0.0703], ["N", 0.1667, 0.8333, 0.0703], ["N", 0.0, 0.0, 0.0703], ["N", 0.1667, 0.3333, 0.0703], ["N", 0.3333, 0.6667, 0.0703], ["N", 0.3333, 0.1667, 0.0703], ["N", 0.5, 0.5, 0.0703], ["N", 0.6667, 0.8333, 0.0703], ["N", 0.5, 0.0, 0.0703], ["N", 0.6667, 0.3333, 0.0703], ["N", 0.8333, 0.6667, 0.0703], ["N", 0.8333, 0.1667, 0.0703], ["Ga", 0.0, 0.5, 0.1128], ["Ga", 0.1667, 0.8333, 0.1128], ["Ga", 0.0, 0.0, 0.1128], ["Ga", 0.1667, 0.3333, 0.1128], ["Ga", 0.3333, 0.6667, 0.1128], ["Ga", 0.3333, 0.1667, 0.1128], ["Ga", 0.5, 0.5, 0.1128], ["Ga", 0.6667, 0.8333, 0.1128], ["Ga", 0.5, 0.0, 0.1128], ["Ga", 0.6667, 0.3333, 0.1128], ["Ga", 0.8333, 0.6667, 0.1128], ["Ga", 0.8333, 0.1667, 0.1128], ["N", 0.1667, 0.6667, 0.1267], ["N", 0.3333, 1.0, 0.1267], ["N", 0.1667, 0.1667, 0.1267], ["N", 0.3333, 0.5, 0.1267], ["N", 0.5, 0.8333, 0.1267], ["N", 0.5, 0.3333, 0.1267], ["N", 0.6667, 0.6667, 0.1267], ["N", 0.8333, 1.0, 0.1267], ["N", 0.6667, 0.1667, 0.1267], ["N", 0.8333, 0.5, 0.1267], ["N", 0.0, 0.8333, 0.1267], ["N", 1.0, 0.3333, 0.1267], ["Ga", 0.1667, 0.6667, 0.1691], ["Ga", 0.3333, 1.0, 0.1691], ["Ga", 0.1667, 0.1667, 0.1691], ["Ga", 0.3333, 0.5, 0.1691], ["Ga", 0.5, 0.8333, 0.1691], ["Ga", 0.5, 0.3333, 0.1691], ["Ga", 0.6667, 0.6667, 0.1691], ["Ga", 0.8333, 1.0, 0.1691], ["Ga", 0.6667, 0.1667, 0.1691], ["Ga", 0.8333, 0.5, 0.1691], ["Ga", 0.0, 0.8333, 0.1691], ["Ga", 1.0, 0.3333, 0.1691], ["N", 0.0, 0.5, 0.183], ["N", 0.1667, 0.8333, 0.183], ["N", 0.0, 0.0, 0.183], ["N", 0.1667, 0.3333, 0.183], ["N", 0.3333, 0.6667, 0.183], ["N", 0.3333, 0.1667, 0.183], ["N", 0.5, 0.5, 0.183], ["N", 0.6667, 0.8333, 0.183], ["N", 0.5, 0.0, 0.183], ["N", 0.6667, 0.3333, 0.183], ["N", 0.8333, 0.6667, 0.183], ["N", 0.8333, 0.1667, 0.183], ["Ga", 0.0, 0.5, 0.2255], ["Ga", 0.1667, 0.8333, 0.2255], ["Ga", 0.0, 0.0, 0.2255], ["Ga", 0.1667, 0.3333, 0.2255], ["Ga", 0.3333, 0.6667, 0.2255], ["Ga", 0.3333, 0.1667, 0.2255], ["Ga", 0.5, 0.5, 0.2255], ["Ga", 0.6667, 0.8333, 0.2255], ["Ga", 0.5, 0.0, 0.2255], ["Ga", 0.6667, 0.3333, 0.2255], ["Ga", 0.8333, 0.6667, 0.2255], ["Ga", 0.8333, 0.1667, 0.2255], ["N", 0.1667, 0.6667, 0.2394], ["N", 0.3333, 1.0, 0.2394], ["N", 0.1667, 0.1667, 0.2394], ["N", 0.3333, 0.5, 0.2394], ["N", 0.5, 0.8333, 0.2394], ["N", 0.5, 0.3333, 0.2394], ["N", 0.6667, 0.6667, 0.2394], ["N", 0.8333, 1.0, 0.2394], ["N", 0.6667, 0.1667, 0.2394], ["N", 0.8333, 0.5, 0.2394], ["N", 0.0, 0.8333, 0.2394], ["N", 1.0, 0.3333, 0.2394], ["H", 0.3333, 1.0, 0.2616], ["H", 0.1667, 0.1667, 0.2616], ["H", 0.3333, 0.5, 0.2616], ["H", 0.5, 0.8333, 0.2616], ["H", 0.6667, 0.6667, 0.2616], ["H", 0.6667, 0.1667, 0.2616], ["H", 0.8333, 0.5, 0.2616], ["H", 0.0, 0.8333, 0.2616], ["H", 1.0, 0.3333, 0.2616], ["O", 0.2657, 0.8509, 0.8479], ["O", 0.5508, 0.0195, 0.8421], ["O", 0.6702, 0.3646, 0.6487], ["O", 0.8373, 0.3199, 0.6915], ["Ti", 0.3335, 0.9953, 0.9399], ["O", 0.8811, 0.6392, 0.6475], ["O", 0.2057, 0.7452, 0.7907], ["O", 0.269, 0.4188, 0.7487], ["Ta", 0.489, 0.3189, 0.939], ["Ti", 0.134, 0.7955, 0.6854], ["Ti", 0.1184, 0.4937, 0.881], ["O", 0.8997, 0.9223, 0.8081], ["O", 0.2983, 0.9096, 0.7034], ["Ta", 0.0173, 0.2812, 0.823], ["Ta", 0.0824, 0.2682, 0.7454], ["O", 0.6357, 0.0068, 0.7852], ["O", 0.4968, 0.5013, 0.6512], ["O", 0.0228, 0.7251, 0.9136], ["O", 0.0771, 0.3105, 0.701], ["O", 0.5893, 0.6481, 0.7045], ["O", 0.1372, 0.3269, 0.6495], ["O", 0.4538, 0.9772, 0.9611], ["O", 0.2576, 0.5352, 0.9071], ["O", 0.5931, 0.9816, 0.9044], ["Ta", 0.6241, 0.4874, 0.8029], ["O", 0.7773, 0.8637, 0.8599], ["O", 0.0838, 0.629, 0.8708], ["O", 0.8714, 0.0646, 0.906], ["O", 0.3424, 0.1689, 0.9609], ["O", 0.1539, 0.34, 0.9587], ["O", 0.9787, 0.3572, 0.9026], ["O", 0.4979, 0.6962, 0.7538], ["Ta", 0.1629, 0.4859, 0.6756], ["O", 0.6271, 0.0516, 0.7172], ["O", 0.0964, 0.9855, 0.9029], ["O", 0.6015, 0.2865, 0.8092], ["O", 0.65, 0.3641, 0.9599], ["O", 0.8534, 0.6901, 0.9623], ["O", 0.3243, 0.5411, 0.6985], ["Ta", 0.9746, 0.1415, 0.6705], ["O", 0.6806, 0.8897, 0.9606], ["O", 0.997, 0.4642, 0.6464], ["Ta", 0.9694, 0.8353, 0.938], ["Ta", 0.0077, 0.6005, 0.7887], ["O", 0.8244, 0.205, 0.8241], ["O", 0.1653, 0.8765, 0.9597], ["O", 0.3011, 0.9105, 0.9037], ["O", 0.6666, 0.6932, 0.8009], ["O", 0.98, 0.7384, 0.8113], ["O", 0.8418, 0.1875, 0.9603], ["O", 0.4791, 0.8181, 0.6873], ["Ti", 0.0525, 0.921, 0.7972], ["O", 0.0177, 0.1418, 0.8515], ["O", 0.0001, 0.4851, 0.9605], ["Ta", 0.4066, 0.5593, 0.9308], ["O", 0.4674, 0.4677, 0.9627], ["O", 0.5085, 0.0144, 0.6487], ["O", 0.5713, 0.4876, 0.7606], ["Ta", 0.9253, 0.8976, 0.7293], ["O", 0.2056, 0.0788, 0.8129], ["Ta", 0.4531, 0.5111, 0.7315], ["Ti", 0.6464, 0.1333, 0.8104], ["O", 0.8252, 0.8261, 0.9135], ["O", 0.6444, 0.7958, 0.6469], ["O", 0.1787, 0.835, 0.6488], ["O", 0.4191, 0.0416, 0.799], ["O", 0.0803, 0.2462, 0.7891], ["O", 0.7816, 0.91, 0.7546], ["Ti", 0.7862, 0.5288, 0.7422], ["O", 0.1474, 0.4202, 0.8489], ["O", 0.8385, 0.1415, 0.6481], ["O", 0.4667, 0.7729, 0.8102], ["O", 0.0535, 0.9002, 0.7596], ["O", 0.8842, 0.0056, 0.6994], ["O", 0.0131, 0.8478, 0.6997], ["Ta", 0.6254, 0.8204, 0.7786], ["O", 0.6955, 0.3309, 0.7438], ["O", 0.7151, 0.5704, 0.8384], ["O", 0.5529, 0.7125, 0.9134], ["O", 0.4337, 0.3693, 0.707], ["Ta", 0.4834, 0.9946, 0.6888], ["O", 0.3116, 0.6172, 0.6483], ["Ti", 0.7575, 0.2323, 0.725], ["O", 0.9946, 0.8493, 0.8588], ["Ta", 0.5405, 0.0972, 0.8808], ["O", 0.0152, 0.4516, 0.8048], ["O", 0.6955, 0.2516, 0.8781], ["O", 0.443, 0.4166, 0.9115], ["Ta", 0.846, 0.4775, 0.6688], ["O", 0.4314, 0.3715, 0.8156], ["Ta", 0.9939, 0.3344, 0.9426], ["Ti", 0.4875, 0.3126, 0.6725], ["O", 0.9973, 0.9894, 0.9611], ["O", 0.9786, 0.5798, 0.749], ["Ta", 0.5047, 0.6746, 0.6718], ["O", 0.0249, 0.0378, 0.6477], ["O", 0.518, 0.1892, 0.6914], ["O", 0.7989, 0.5179, 0.7869], ["O", 0.37, 0.6485, 0.9613], ["Ta", 0.3617, 0.8585, 0.8143], ["Ta", 0.3947, 0.1854, 0.8214], ["Ta", 0.1293, 0.8176, 0.8807], ["O", 0.9068, 0.2547, 0.7477], ["Ta", 0.6962, 0.9049, 0.9212], ["O", 0.8143, 0.7064, 0.7402], ["Ta", 0.9524, 0.9953, 0.8787], ["Ti", 0.8172, 0.7639, 0.8334], ["O", 0.0764, 0.107, 0.737], ["O", 0.4103, 0.1516, 0.8596], ["O", 0.0893, 0.6038, 0.6901], ["O", 0.4744, 0.166, 0.9164], ["O", 0.3536, 0.2028, 0.6487], ["O", 0.7818, 0.5237, 0.7016]]}, "definitions": "The barrier for holes is the channel's valence edge less the insulator's, and that for electrons is the insulator's conduction edge less the channel's. By our own rule, the glass's valence edge passes over one filled level for every 20 anions, which in oxides usually puts it 0.2 to 0.7 eV under the highest, and with nitrogen can put it further. Its conduction edge passes over up to as many empty levels that are spread over fewer than ten atoms.", "run_times": ["r²SCAN and HSE06 on the channel's crystal (4 atoms): 11 s on 16 vCPUs (Intel Xeon).", "melt, quench and vibrations of the glass with PET-MAD, 6 runs (97 atoms): 1,392 to 2,177 s each on 4 vCPUs (AMD EPYC).", "r²SCAN relaxation of the glass in the DFT code, 6 runs (97 atoms): 193 to 1,051 s each on 16 vCPUs (AMD EPYC, Intel Xeon).", "levels of the glass in the DFT code, once with HSE06 and twice with dielectric-dependent PBE0, 6 runs (97 atoms): 262 to 552 s each on 16 vCPUs (AMD EPYC, Intel Xeon).", "melt and quench of the insulator on the channel with PET-MAD, 10 runs (281 atoms): 668 to 3,805 s each on 16 vCPUs (AMD EPYC, Intel Xeon).", "r²SCAN relaxation of the stack in the DFT code, 10 runs (371 atoms): 432 to 1,007 s each on 16 vCPUs (AMD EPYC, Intel Xeon)."]}